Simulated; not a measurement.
{"formula": "CaGe(SO4)3", "space_group": "R3c", "property": "spin–orbit splittings at the band edges", "method": {"name": "r²SCAN with spin–orbit coupling", "program": "dft", "known_error": "In our tests on 11 semiconductors with no atom heavier than tellurium, r²SCAN's split-off energies were typically 5% under the measured ones (in Carrier and Wei, arXiv:cond-mat/0403409), while its gaps are usually too narrow, and its spin splittings have had only one test against measurement (Sakano et al., arXiv:1205.3005)."}, "notes": ["The bands, and so the gap, were made self-consistent with spin–orbit coupling, with no atom moved.", "The remaining notes are on the crystal's structure and ground state.", "The gap in r²SCAN is typically 20 to 30% too narrow, by our tests."], "caution": "The crystal's structure or ground state is in some doubt; see the notes after the results.", "values": {"r²SCAN_gap_without_the_coupling_eV": 3.48, "r²SCAN_gap_with_the_coupling_eV": 3.48, "valence_top_at": "Γ", "conduction_bottom_at": "Γ", "valence_spin_splitting_meV": 0, "valence_spin_splitting_coefficient_α_eV_Å": "under 0.05", "conduction_spin_splitting_meV": 0, "conduction_spin_splitting_coefficient_α_eV_Å": "under 0.05"}, "structure": {"cell": {"a": 8.476, "c": 21.963}, "sites": [["Ca", "6a", 0, 0, -0.001], ["Ge", "6a", 0, 0, 0.2189], ["S", "18b", 0.0976, 0.3621, 0.2888], ["O", "18b", 0.0347, 0.2869, 0.9809], ["O", "18b", 0.1233, 0.2034, 0.2712], ["O", "18b", 0.1349, 0.482, 0.238], ["O", "18b", 0.2439, 0.4512, 0.3381]], "relaxed_in": "r²SCAN", "starting_structure": "a calculated one from the Materials Project"}, "ground_state": {"method": "r²SCAN", "program": "dft", "energy_above_hull_meV_per_atom": 4, "magnetic_order": "none"}, "notes_on_the_results": {"notes": ["Without the coupling, neither edge is a threefold level that lies clear of the other bands, so no split-off energy is given.", "Spins at the valence edge: the band's two branches lie within 1 meV of each other. Near Γ they have no splitting that is linear in k, or one with a coefficient under 0.05 eV Å. The fit gives about 0.006, which is too small to be resolved here.", "Spins at the conduction edge: the band's two branches lie within 1 meV of each other. Near Γ they have no splitting that is linear in k, or one with a coefficient under 0.05 eV Å.", "The remaining notes are on the crystal's structure and ground state.", "The crystal's relaxation moved far from the starting structure."]}, "run_times": {"this_property": ["r²SCAN+SOC single point with band energies (34 atoms, 3×3×3 k-mesh, with a search for the band edges over many further k-points): 1.8 min on 16 vCPUs (AMD EPYC)."]}}